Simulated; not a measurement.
{"formula": "La3PdAl3Ge2", "space_group": "P-62m", "property": "surface energy and work function", "of": {"face": "(1 1 -2 0)", "terminations": ["half a plane of Al, with Al at 1.23 Å beneath it as cut", "half a plane of Al, with PdGe2 at 0.81 Å beneath it as cut"]}, "method": {"name": "r²SCAN on a slab", "program": "dft", "known_error": "In our r²SCAN tests, work functions were 0.2 eV too low on average and up to 0.7 (37 faces of 16 crystals), and five elements' mean surface energies within 21% of measurement; compounds' are untested."}, "notes": ["The surface stress is rough: in our test on one face of a metal, it went from 0.8 to 1.9 N/m with the mesh and the thickness.", "The cut leaves half of one plane on each side, and a face that ends in a whole plane can have very different values.", "The cut breaks 14.2 La–Al (3.43 to 3.48 Å), 7.1 Al–Ge (2.94 Å), 7.1 La–Ge (3.13 Å), 7.1 La–La (3.82 Å), 3.6 Pd–Al (2.75 Å), 1.8 Al–Al (2.80 Å) and 1.8 La–Pd (3.02 Å) bonds per nm², for the two new faces together.", "The slab's two sides differ, so its energy and stress are their means, and any pair of numbers is in the order of the terminations.", "The slab is bare and stoichiometric. A learned potential (PET-OMat) chose its cut and starting positions, from which r²SCAN relaxed it, with its middle held. A reconstruction may have been missed, and no other thickness was tried."], "structure": {"cell": {"a": 7.316, "c": 4.437}, "sites": [["La", "3f", 0.4126, 0, 0], ["Pd", "1a", 0, 0, 0], ["Al", "3g", 0.7788, 0, 0.5], ["Ge", "2d", "1/3", "2/3", 0.5]], "relaxed_in": "r²SCAN", "starting_structure": "a calculated one from the Alexandria database", "slab": {"atoms": 54, "thickness_A": 11.0, "surface_cell": {"a": 8.87, "b": 12.67, "gamma": 90.0}}}, "values": {"mean_surface_energy_J_per_m2": 1.0, "work_function_eV": [3.43, 4.22], "mean_tensile_surface_stress_averaged_over_directions_N_per_m": 0.5, "outer_atoms_move_out_from_slab_middle_A": [{"Al": -0.37}, {"Al": -0.32}]}, "ground_state": {"method": "r²SCAN", "program": "dft", "energy_above_hull_meV_per_atom": 51, "magnetic_order": "none"}, "notes_on_the_results": {"notes": ["Another cut of this face gives 0.97 J/m², as the mean of its two sides."]}, "run_times": {"this_property": ["The learned potential PET-OMat, first guess at the structure, which DFT may not use (9 atoms): 9 s on 4 vCPUs (Intel Xeon).", "The learned potential PET-OMat, screening and relaxations of candidate slabs, 3 runs (at most 112 atoms): from 24 s (1 face) to 3.2 min (11 faces) on 16 vCPUs (AMD EPYC), summing to 4.8 min.", "r²SCAN relaxation in a fixed cell, 4 runs (cell with vacuum): from 23 s (27 atoms, 25 k-points, 5 steps) to 89 s (54 atoms, 15 k-points, 7 steps) on 16 vCPUs, summing to 3.0 min.", "r²SCAN single point, 5 runs: from 16 s (27 atoms, 64 k-points, cell with vacuum) to 77 s (54 atoms, 35 k-points, cell with vacuum) on 16 vCPUs (AMD EPYC), summing to 3.6 min.", "r²SCAN single point, 3 runs (9 atoms): from 45 s (960 k-points) to 2.4 min (1,144 k-points) on 4 vCPUs (Intel Xeon), summing to 5.4 min.", "Together these used 3.4 vCPU-hours.", "These runs were for 4 cuts of its faces together."]}}